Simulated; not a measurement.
{"formula": "Co2NiPdN", "space_group": "P4/mmm", "property": "magnetic ground state among collinear orders", "method": {"name": "r²SCAN", "program": "dft", "known_error": "On metals of V to Ni other than oxides and halides in our tests, it told rightly whether a magnet has a net moment or is an antiferromagnet in 82 of 96, made strong magnets' net moments 14% too large on average, and gave moments to 13 of 22 that have no magnetic order. Its competing phases and elements may have used any of our builds. Put on one zero, their energies agreed within 0.13 meV per atom in nine of ten, but about one magnetic run in fifty ended in another state."}, "notes": ["The moments are spins alone, and a site's is that within a sphere whose radius is about 0.4 of its atom's shortest bond.", "Moments that are too large can reverse the polarisation's sign, as they do in iron.", "In our tests r²SCAN made most magnetic metals' net moments too large, a few by over half. A weak moment can be several times too large, and even a large one may not be real."], "caution": "Some of these results are doubtful; see the notes after them.", "structure": {"cell": {"a": 3.774, "c": 3.814}, "sites": [["Co", "2e", 0, 0.5, 0.5], ["Ni", "1a", 0, 0, 0], ["Pd", "1c", 0.5, 0.5, 0], ["N", "1b", 0, 0, 0.5]], "relaxed_in": "r²SCAN", "starting_structure": "a calculated one from the Alexandria database"}, "values": {"magnetic_order": "ferromagnetic", "kind_of_order_is_decided_in_this_method": true, "net_moment_μB_per_formula_unit": 4.6, "magnetisation_T": 0.99, "site_moments_μB": {"Co": 1.8, "Ni": 0.61, "Pd": 0.23, "N": 0.13}, "spin_polarisation_at_fermi_level_percent": -78, "list_of_orders": [{"order": "parallel spins", "energy_meV_per_magnetic_atom": 0}, {"order": "spins opposed in none of the Co–Co pairs at 2.67 Å, none of the other Co–Co pairs at 3.77 Å, none of the bridged Co–Co pairs at 3.77 Å and half of the Co–Co pairs at 3.81 Å", "energy_meV_per_magnetic_atom": 26}, {"order": "spins opposed in none of the Co–Co pairs at 2.67 Å, none of the other Co–Co pairs at 3.77 Å, none of the bridged Co–Co pairs at 3.77 Å and all of the Co–Co pairs at 3.81 Å", "energy_meV_per_magnetic_atom": 53}, {"order": "spins opposed in half of the Co–Co pairs at 2.67 Å, all of the other Co–Co pairs at 3.77 Å, all of the bridged Co–Co pairs at 3.77 Å and all of the Co–Co pairs at 3.81 Å", "energy_meV_per_magnetic_atom": 83}]}, "ground_state": {"method": "r²SCAN", "program": "dft", "energy_above_hull_meV_per_atom": 14}, "notes_on_the_results": {"notes": ["By their coarse meshes of k-points, the list's energies can be several meV off.", "The polarisation is averaged over about 0.1 eV, and is negative since it favours the minority spin.", "The pairs that N bridges at over 140° are Co–N–Co at 3.77 Å (180°); and Ni–N–Ni at 3.81 Å (180°).", "This is the lowest state found from 11 collinear starts. The list's distances and energies, per Co or Ni atom, are from rougher runs with fewer k-points, on the structure relaxed from parallel spins. With the two compared states relaxed and with the full k-points, the best other state of short period (spins opposed in none of the Co–Co pairs at 2.67 Å, none of other Co–Co at 3.77 Å, none of bridged Co–Co at 3.77 Å and all of Co–Co at 3.81 Å) lies 52 meV per Co or Ni atom higher. An order that turns over less often, as with two layers up and two down, or unevenly, as with one spin in four, lies closer to parallel spins, at +23 meV per Co or Ni atom with the full k-points, but isn't counted as the best other state. The list leaves out further states, from +90 up."]}}